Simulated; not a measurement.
{"formula": "GaS", "space_group": "P6_3/mmc", "property": "sound speeds, the Debye temperature, and rough estimates of the thermal conductivity", "method": {"name": "Christoffel's equation for sound, starting from the crystal as relaxed in optB86b-vdW", "program": "VASP 6.6.1", "run_in": "optB86b-vdW", "by_quantity": ["Debye temperature, longitudinal speed of sound, transverse speed of sound: optB86b-vdW, from the elastic constants"], "in_general": "The elastic constants, from strained cells in the ground state's own method, give the speeds and the Debye temperature. Cahill's model gives the conductivity of a glass, and Slack's formula a rough one for the crystal, with no scattering calculated and the anharmonicity guessed from Poisson's ratio. In our test on 51 measured crystals, with r²SCAN's elastic constants, Slack's was typically off by a factor of 2.6, either way. The ground state's own program gives the stresses. Our own scripts fit the elastic constants to them, and apply the published formulas."}, "values": {"longitudinal_sound_speed_of_a_polycrystal_in_km/s": 4.04, "shear_sound_speed_of_a_polycrystal_in_km/s": 2.37, "Debye_mean_of_the_sound_speeds_in_km/s": 2.43, "highest_sound_speed_in_any_direction_in_km/s": 5.35, "lowest_sound_speed_in_any_direction_in_km/s": 1.63, "acoustic_impedance_of_a_polycrystal_in_MRayl": 15.6, "Debye_temperature_from_the_elastic_constants_in_K": 258, "least_lattice_thermal_conductivity_at_300_K_by_Cahill's_model_in_W/(m_K)": 0.59, "lattice_thermal_conductivity_at_300_K_by_Slack's_formula_in_W/(m_K)": 3.2}, "structure": {"cell": {"a": 3.603, "c": 15.567}, "sites": [["Ga", "4f", "1/3", "2/3", 0.1712], ["S", "4f", "1/3", "2/3", 0.601]], "relaxed_in": "optB86b-vdW", "starting_structure": "a measured one from the Crystallography Open Database"}, "notes_on_the_results": {"notes": ["Sound, from the elastic constants by VASP's optB86b-vdW: in a polycrystal 4.04 km/s lengthwise and 2.37 in shear, from a bulk modulus of 34.2 GPa, a shear modulus of 21.7 GPa and a density of 3.86 g/cm³. Its acoustic impedance is 15.6 MRayl.", "The three waves' speeds in km/s are 5.35, 3.25 and 1.63 along a; 3.10, 1.63 and 1.63 along c. Over all directions they range from 1.63 to 5.35.", "Debye temperature: 258 K, from a mean speed of 2.43 km/s, which is over the single crystal's directions and weights the slowest waves most.", "Cahill's model gives 0.59 W/(m K) at 300 K for the conductivity that its lattice would have as a glass, which is roughly the least that it could have.", "Slack's formula gives 3.2 W/(m K) at 300 K, for 8 atoms in the primitive cell and a Grüneisen parameter of 1.45, which is only guessed from Poisson's ratio, 0.24. No scattering of phonons was calculated."]}, "run_times": {"this_calculation": ["The learned potential PET-OMat, finite-difference Hessian to precondition DFT's relaxation, 5 runs (8 atoms): 10 to 14 s each on 4 vCPUs (AMD EPYC), summing to 58 s.", "VASP, optB86b-vdW relaxation in a fixed cell for the elastic constants, 5 runs (8 atoms, 128 k-points): from 31 s (1 step) to 4.1 min (3 steps) on 16 vCPUs, summing to 10 min.", "Together these used 2.8 vCPU-hours."]}}